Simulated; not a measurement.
{"formula": "Hf2PtAl2", "space_group": "P4/mbm", "property": "orbital make-up of the electronic states", "method": {"name": "r²SCAN, with Löwdin's projections of the states", "program": "our DFT code", "known_error": "In our tests on 61 crystals, our DFT code and VASP agreed within 0.05 eV on a centre and 1 point on a share nine times in ten, but another choice of orbitals often changes a share by 10 to 60% of itself, and typically moves a centre by 0.1 eV, or by 0.3 for an early metal's d and 0.7 for a metal's p."}, "notes": ["Our DFT code projects the states on free atoms' orbitals, made orthogonal by Löwdin's method, and our own script averages over energy, so counts and shares are approximate.", "A shell's centre is the mean energy of the middle 80% of its filled states, over all its element's atoms, and its marks are the means around their 10% and 90% points. Its count includes its share of the bonds, so a formally empty shell has one too.", "Energies are from the Fermi level, and states are counted down to −12 eV, or −17 for Hf 5d and Al 3p. A shell may have gaps between its marks, so its centre is a mean and needn't be a level. Weight in a distant band can pull a mark far out, and the centre too.", "Densities of states are of both spins, and are converged to about 5%, except beside narrow peaks and in dips. Those at the Fermi level are averaged over about 0.1 eV, so beside a steep edge they take in its tail.", "The rest of the states lies in shells that aren't named, such as most elements' outer s, or in no orbital, as between the atoms. Most metals' empty p shells aren't projected on, so their neighbours' counts and shares take in part of that weight.", "These states are calculated without spin–orbit coupling, which would split Hf 5d and Pt 5d."], "values": {"filled_shells": {"Hf 5d": {"electrons_per_atom": 3.1, "centre_eV": -2.0, "lower_mark_eV": -5.4, "upper_mark_eV": -0.4}, "Pt 5d": {"electrons_per_atom": 8.9, "centre_eV": -3.83, "lower_mark_eV": -5.3, "upper_mark_eV": -2.1}, "Al 3p": {"electrons_per_atom": 2.4, "centre_eV": -3.07, "lower_mark_eV": -6.7, "upper_mark_eV": -0.8}}, "states_at_the_fermi_level_per_eV_per_atom": 0.32, "mean_states_per_eV_per_atom_in_ranges_from_the_fermi_level": {"−1.5 to 0 eV": 0.73, "−0.3 to 0 eV": 0.39, "0 to 0.3 eV": 0.23, "0 to 1.5 eV": 0.39}, "shares_at_the_fermi_level_percent": {"Hf 5d": 62, "Al 3p": 22, "Pt 5d": 6, "the rest": 10}, "states_at_the_fermi_level_per_eV_per_atom_of_its_element": {"Hf 5d": 0.5, "Pt 5d": 0.096, "Al 3p": 0.18}}, "structure": {"cell": {"a": 6.427, "c": 4.294}, "sites": [["Hf", "4g", 0.1685, 0.6685, 0], ["Pt", "2b", 0, 0, 0.5], ["Al", "4h", 0.3606, 0.8606, 0.5]], "relaxed_in": "r²SCAN", "starting_structure": "a calculated one from the Alexandria database"}, "ground_state": {"method": "r²SCAN", "program": "our DFT code", "energy_above_hull_meV_per_atom": 59, "magnetic_order": "none"}, "notes_on_the_results": {"notes": ["Within 1.5 eV of the Fermi level the density of states, per eV and atom and averaged over about 0.1 eV, is highest (0.99) at −0.90 eV. It stays above half of that from −2.28 to −0.28 eV, which reaches beyond those 1.5 eV. Within 1.5 eV of the Fermi level it is lowest (0.21) at +0.20 eV."]}, "run_times": {"this_property": ["Our DFT code, r²SCAN single point with density of states (10 atoms, 288 k-points, 1,500-point k-mesh for the density of states): 20 s on 16 vCPUs (AMD EPYC)."]}}